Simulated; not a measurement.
{"formula": "KHg2SnBr8", "space_group": "P-1", "property": "band gap", "method": {"name": "HSE06, without phonons or spin–orbit coupling, but for the values that name the coupling", "program": "dft", "known_error": "We have no test on such magnets, and in our tests on 44 magnetic insulators of 3d metals HSE06 missed the measured gap by 0.7 eV on average."}, "notes": ["Whether the gap is direct is judged in the zone of the magnetic cell, which is twice as large as the crystal's primitive cell and folds its bands.", "That is with the moments along c, and is only an estimate, since a magnet's band edges may be other states in the two methods.", "The remaining notes are on the crystal's structure and ground state.", "r²SCAN+rVV10 can choose the wrong magnetic order, or give one to a crystal that really has none."], "caution": "The crystal's structure or ground state is in some doubt; see the notes after the results.", "structure": {"cell": {"a": 6.803, "b": 6.976, "c": 9.208, "alpha": 111.87, "beta": 91.56, "gamma": 100.77}, "sites": [["K", "1a", 0, 0, 0], ["Hg", "2i", 0.4862, 0.2401, 0.7931], ["Sn", "1b", 0, 0, 0.5], ["Br", "2i", 0.0919, 0.7164, 0.2119], ["Br", "2i", 0.1634, 0.804, 0.663], ["Br", "2i", 0.3798, 0.2623, 0.5324], ["Br", "2i", 0.4636, 0.2723, 0.0745]], "relaxed_in": "r²SCAN+rVV10", "starting_structure": "a calculated one from the Alexandria database"}, "values": {"band_gap_eV": 0.82, "gap_type": "indirect", "least_direct_gap_eV": 0.86, "band_gap_with_spin_orbit_eV": 0.82, "sizes_of_the_largest_moments_within_atomic_spheres_μB": {"Sn": 0.23, "Br": 0.13}}, "ground_state": {"method": "r²SCAN+rVV10", "program": "dft", "energy_above_hull_meV_per_atom": 87, "band_gap_eV": 0.34, "band_gap_with_spin_orbit_eV": 0.33, "magnetic_order": "antiferromagnetic"}, "notes_on_the_results": {"notes": ["Spin–orbit coupling doesn't change the gap in r²SCAN+rVV10 on this structure, and so is taken not to change HSE06's.", "The coupling changes the ground state's gap by at most a third, and on average narrows its direct gaps by under a third of the least one, so the bands are taken not to be inverted by it.", "The remaining notes are on the crystal's structure and ground state.", "The crystal's relaxation moved far from the starting structure.", "By the formula's charges, its Sn has a partly filled s shell, so in the real crystal those ions may split into two valences, and have no moments. In our tests the lowest forms of BaBiO₃, SrBiO₃ and BiO₂ had two Bi sites and no moments."]}, "run_times": {"this_property": ["HSE06 single point with band energies (24 atoms, 12 k-points, bands at 9 k-points, spin-polarised): 90 s on 32 vCPUs (Intel Xeon)."]}}